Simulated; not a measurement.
{"formula": "K2Ca2Ge2O7", "space_group": "P-31m", "property": "orbital make-up of the electronic states", "method": {"name": "r²SCAN, with Löwdin's projections of the states", "program": "our DFT code", "known_error": "In our tests on 61 crystals, our DFT code and VASP agreed within 0.05 eV on a centre and 1 point on a share nine times in ten, but another choice of orbitals often changes a share by 10 to 60% of itself, and typically moves a centre by 0.1 eV, or by 0.3 for an early metal's d and 0.7 for a metal's p."}, "notes": ["Our DFT code projects the states on free atoms' orbitals, made orthogonal by Löwdin's method, and our own script averages over energy, so counts and shares are approximate.", "A shell's centre is the mean energy of the middle 80% of its filled states, over all its element's atoms, and its marks are the means around their 10% and 90% points. Its count includes its share of the bonds, so a formally empty shell has one too.", "What a shell has below the lowest energy that is counted, as in the 2s bands of N, O and F, is left out, so its count can be short.", "Energies are from the valence-band top, and states are counted down to −12 eV, or −17 for K 3p and Ge 4s. A shell may have gaps between its marks, so its centre is a mean and needn't be a level. Weight in a distant band can pull a mark far out, and the centre too.", "The shares of the highest filled and the lowest empty state are means over any states that are degenerate with them. Those within 0.3 eV can differ, since a flatter band nearby can outweigh that state.", "The empty d shell of Ca is projected on for the shares, and not for the counts.", "The d shell of Ca is wide enough to take in part of the neighbours' states, so its weight in the filled states can be too high.", "The remaining notes are on the crystal's structure and ground state.", "The gap in r²SCAN is typically 20 to 30% too narrow, by our tests."], "caution": "Some of these results are doubtful; see the notes after them.", "values": {"filled_shells": {"K 3p": {"electrons_per_atom": 6.0, "centre_eV": -12.08, "lower_mark_eV": -12.5, "upper_mark_eV": -11.8}, "Ge 4s": {"electrons_per_atom": 0.5, "centre_eV": -6.21, "lower_mark_eV": -9.2, "upper_mark_eV": -4.7}, "Ge 4p": {"electrons_per_atom": 1.0, "centre_eV": -3.15, "lower_mark_eV": -4.7, "upper_mark_eV": -1.7}, "O 2p": {"electrons_per_atom": 5.2, "centre_eV": -1.4, "lower_mark_eV": -4.1, "upper_mark_eV": -0.2}}, "shares_within_0.3_eV_of_the_valence_band_top_percent": {"O 2p": 96, "Ca 3d": 1, "the rest": 2}, "shares_within_0.3_eV_of_the_conduction_band_bottom_percent": {"O 2p": 13, "Ge 4s": 12, "Ge 4p": 1, "the rest": 74}, "shares_of_the_highest_filled_state_percent": {"O 2p": 98, "Ca 3d": 1, "the rest": 2}, "shares_of_the_lowest_empty_state_percent": {"Ge 4s": 11, "O 2p": 10, "Ge 4p": 1, "the rest": 78}}, "structure": {"cell": {"a": 5.544, "c": 7.075}, "sites": [["K", "2c", "1/3", "2/3", 0], ["Ca", "2d", "1/3", "2/3", 0.5], ["Ge", "2e", 0, 0, 0.2528], ["O", "1a", 0, 0, 0], ["O", "6k", 0.308, 0, 0.3084]], "relaxed_in": "r²SCAN", "starting_structure": "a calculated one, made by putting other elements into a structure from the Materials Project or the Crystallography Open Database and relaxing it with the learned potential PET-OMat"}, "ground_state": {"method": "r²SCAN", "program": "our DFT code", "energy_above_hull_meV_per_atom": 2, "magnetic_order": "none"}, "notes_on_the_results": {"notes": ["The highest energy at which K 3p holds most of the states is −11.75 eV, and the next band begins 4.40 eV above that.", "The rest of the states lies in shells that aren't named, such as most elements' outer s, or in no orbital, as between the atoms. At the conduction-band bottom it is so large that the named shells are a poor description. Most metals' empty p shells aren't projected on, so their neighbours' counts and shares take in part of that weight."]}, "run_times": {"this_property": ["Our DFT code, r²SCAN single point with density of states, 2 runs (13 atoms, 100 k-points, 1,152-point k-mesh for the density of states): 21 to 22 s each on 16 vCPUs (Intel Xeon).", "Of these, the runs added for the analysis of the shells (methods run: r²SCAN) used 5.6 vCPU-minutes.", "Of these, the runs added for the analysis of the band edges (methods run: r²SCAN) used 5.9 vCPU-minutes.", "A calculation may also rest on runs that weren't added for it."]}}